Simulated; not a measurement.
{"formula": "HfNb2AlC2", "space_group": "P6_3/mmc", "property": "optical response and colour of a metal", "method": {"name": "r²SCAN", "program": "dft", "known_error": "In our tests on 21 metals, its reflectance near 633 nm missed the measured one by 4 percentage points in the median, but by 19 to 28 in copper, TiN and AuAl₂, and in an earlier test by 38 in VN."}, "notes": ["The spectrum is that of independent particles, without local fields or spin–orbit coupling. The free electrons' damping isn't calculated, but taken as 0.1 eV. The transitions between bands are smeared by 0.1 eV, and their lifetimes, which would smooth peaks and dips, are left out.", "A reflectance is a flat surface's at normal incidence, and the colour is that of its mirror reflection in daylight. They and ε are means over polarisations. The film is free-standing and has that mean ε, and the sunlight is AM1.5G. The sphere is far smaller than the wavelength, and a value for a range is a mean over photon energy. The dip is the lowest clear local minimum from 390 to 750 nm, and its place is only rough.", "The lowest plasmon is taken as the first energy at which ε₁ rises through zero with an ε₂ under 2, or under 5 if that zero is sharp. The strongest peak of energy loss can lie far higher. Over 8 eV ε₁ often grazes zero, so the plasmon can be many eV wide, and another zero could have counted. Its energy hasn't been tested against measurement."], "structure": {"cell": {"a": 3.164, "c": 19.221}, "sites": [["Hf", "2a", 0, 0, 0], ["Nb", "4f", "1/3", "2/3", 0.135], ["Al", "2b", 0, 0, 0.25], ["C", "4f", "1/3", "2/3", 0.5727]], "relaxed_in": "r²SCAN", "starting_structure": "a calculated one, made by putting other elements into a structure from the Materials Project or the Crystallography Open Database and relaxing it with the learned potential PET-OMat"}, "values": {"unscreened_plasma_energy_of_free_electrons_eV": 3.79, "least_unscreened_plasma_energy_over_polarisations_eV": 2.03, "polarisation_of_plasmon_and_onset": "across c", "lowest_plasmon_eV": 20.63, "interband_onset_eV": null, "reflectance_percent": {"450 nm": 45, "550 nm": 46, "633 nm": 51, "650 nm": 52}, "permittivity_at_633_nm": {"ε1": 4.6, "ε2": 20}, "dip_in_reflectance": {"wavelength_nm": 470, "reflectance_percent": 44}, "interband_ε2": {"0.5 eV": 22, "0.75 eV": 22, "1 eV": 21, "1.25 eV": 21, "1.5 eV": 22, "2 eV": 19, "3 eV": 20, "5 eV": 12}, "colour_CIELAB": {"L*": 74, "a*": 3, "b*": 2, "C*": 4}, "sunlight_absorbed_by_an_opaque_piece_percent": 49, "daylight_through_a_10_nm_film_percent": 26, "width_of_hyperbolic_range_eV": 0.05, "absorption_of_a_small_sphere_in_water_um2_per_um3": {"400 to 700 nm": 11, "700 to 1350 nm": 4.7}, "mean_interband_ε2_from_800_to_2500_nm": 21}, "ground_state": {"method": "r²SCAN", "program": "dft", "energy_above_hull_meV_per_atom": 0, "magnetic_order": "none"}, "notes_on_the_results": {"notes": ["The free electrons' plasma energy is 3.79 eV (4.4 across c and 2.0 along c). The plasmon is given for light polarised across c, where the crystal conducts best. That polarisation's ε₁ first rises through zero at 0.95 eV, but with an ε₂ of 20 that is too damped to count as a plasmon. The lowest zero that is sharp, or has little loss, is the plasmon at 20.63 eV.", "Up to 8 eV, the mean ε₂ of the transitions between bands has local peaks of 23 at 1.7 eV and 20 at 3.1 eV. For light polarised across c, the ε₂ of the transitions between bands is already over 1 at 0.3 eV, the lowest energy that is looked at, so no onset is given. A clear window, in which it stays under 1 just above the plasmon, is looked for only where the plasmon lies under 5 eV.", "The absorption of a small sphere of it in water has no strong, clear peak between 0.5 and 5 eV, but rises to 40 μm² per μm³ by 5 eV. The sphere's plasmon needs ε₁ near −3.5 and a small ε₂.", "From 0.49 eV to 0.54 eV the crystal is hyperbolic: ε₁ is negative for one polarisation and positive for another, and in both larger in size than ε₂. The loss matters least at 0.51 eV, where ε is −43 + 38i across c and 22 + 20i along c. Its lower end is set by the positive ε₁, and just beyond it ε is 20 + 20i along c. Its upper end is set by the negative ε₁, and just beyond it ε is −35 + 35i across c."]}, "run_times": {"this_property": ["r²SCAN single point with independent-particle optics (12 atoms, 588 k-points, 146 bands, k·p interpolation between the k-points): 1.7 min on 4 vCPUs (AMD EPYC)."]}}